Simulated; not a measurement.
{"formula": "ZnSiN2", "space_group": "Pna2_1", "property": "the band gap in LAK, TASK, mTASK or HLE17, semilocal stand-ins for a hybrid", "method": {"name": "a meta-GGA made for gaps, starting from the crystal as relaxed in r²SCAN", "program": "VASP 6.6.1", "settings": {"functional": "HLE17"}, "run_in": "HLE17", "in_general": "Each meta-GGA is self-consistent on the ground state's structure and magnetic order, without spin–orbit coupling. Against measured gaps, our mean signed errors for s–p semiconductors and for insulators over 4.5 eV were: TASK +0.1 and −0.5 eV, mTASK +0.4 and +0.5, LAK −0.2 and −2.4, HLE17 −0.3 and −1.7, and r²SCAN −0.6 and −2.5. All were low for oxides with empty d shells, and TASK averaged −0.7 in oxides and fluorides. VASP gives the levels, and our own scripts find the band edges. Any check in GPAW calls Libxc through a wrapper of our own for LAK and HLE17, and makes some of its PAW files afresh.", "caveats": ["HLE17's authors scaled its exchange and correlation empirically, partly to match semiconductors' measured band gaps, and this crystal may have been among those used."]}, "values": {"band_gap_in_HLE17_in_eV": 3.95, "excess_of_the_least_direct_gap_over_the_band_gap_in_HLE17_in_eV": 0.36}, "structure": {"cell": {"a": 5.235, "b": 6.254, "c": 5.022}, "sites": [["Zn", "4a", 0.0836, 0.1245, 0], ["Si", "4a", 0.0727, 0.6251, 0.001], ["N", "4a", 0.0555, 0.5988, 0.3469], ["N", "4a", 0.1077, 0.1519, 0.4055]], "relaxed_in": "r²SCAN", "starting_structure": "a calculated one from the Materials Project"}, "notes_on_the_results": {"notes": ["Band gap in HLE17, by VASP, on the structure that r²SCAN gave: 3.95 eV, indirect, from the zone-boundary point k = (0, 0.5, 0.5) to Γ. The least direct gap is 4.31 eV, at Γ. Here k is in the reciprocal axes of the conventional cell.", "Band gap in r²SCAN itself, by our DFT code in the ground state: 3.87 eV, indirect, from the zone-boundary point k = (0, 0.5, 0.5) to Γ."]}, "run_times": {"this_calculation": ["VASP, HLE17 ground state and band-edge search (16 atoms, 72 k-points): 5.3 min on 16 vCPUs (AMD EPYC)."]}}